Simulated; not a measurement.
{"series": "The resistance of grain boundaries in Rh (fcc): the misorientation of the (113) twin, on other planes through [1-10]", "what_changes": "the plane's inclination to (113). A member keeps its usual name, which may be another description of the same boundary.", "about": "These values are gathered from the members' own records, and the series may have further members that aren't given here. A pair of members is compared in the methods that have both. The methods disagree on it if two put it in opposite orders, each by more than any stated margin, and it's otherwise too close to tell if one is within that margin. Signs are counted likewise. A percentage is null where the mean size is within the margin. Agreement between methods doesn't show that they're right.", "quantities": [{"quantity": "the specific resistance at 300 K, in fΩ m²", "methods_and_checks": ["Landauer transmission from plane-wave DFT, in r²SCAN, PBEsol and LAK (the meta-GGA of Lebeda, Aschebrock and Kümmel), across one flat, ordered boundary that r²SCAN relaxed from potentials' proposals. The resistance leaves out the perfect crystals' ballistic one. This method missed its lab check. As a share of what measured polycrystals show for each boundary crossed, which is itself uncertain by up to twofold, the median resistance of clean coincidence boundaries was about 90% in Al, 20% in Cu and 20% in Ni. Against less certain measurements it was about 50% in Au and 80% in Mo. Aluminium's coherent twin resisted 9 times as much as in its one measurement, in each of two programs. Earlier studies by this method missed too, as real boundaries in bulk metals resisted more than the calculated ones."], "members": [{"member": "Σ11 (113)[1-10] symmetric tilt boundary, at 0°", "r²SCAN": 0.194, "PBEsol": 0.201, "LAK": 0.186}, {"member": "Σ11 (995)/(-3 -3 13)[1-10] asymmetric tilt boundary, at 43.3°", "note": "Few or none of the search's random starts led straight to this form, so a lower one may well exist. The bicrystal in which it was searched was distorted even in its grains' middles, so thicker grains may have another form.", "r²SCAN": 0.353, "PBEsol": 0.365, "LAK": 0.336}, {"member": "Σ11 (441)/(-2-25)[1-10] asymmetric tilt boundary, at 54.7°", "note": "Few or none of the search's random starts led straight to this form, so a lower one may well exist. The bicrystal in which it was searched was distorted even in its grains' middles, so thicker grains may have another form.", "r²SCAN": 0.346, "PBEsol": 0.36, "LAK": 0.329}, {"member": "Σ11 (77-1)/(-5-57)[1-10] asymmetric tilt boundary, at 70.5°", "r²SCAN": 0.372, "PBEsol": 0.382, "LAK": 0.358}, {"member": "Σ11 (332)[1-10] symmetric tilt boundary, at 90.0°", "r²SCAN": 0.321, "PBEsol": 0.329, "LAK": 0.312}], "agreement": {"margin": 0.02, "all methods": {"on_each_member's_sign": {"agree": 5, "disagree": 0}, "on_each_pair's_order": {"agree": 7, "disagree": 0, "too_close_to_tell": 3}}, "PBEsol against r²SCAN": {"on_each_member's_sign": {"agree": 5, "disagree": 0}, "on_each_pair's_order": {"agree": 8, "disagree": 0, "too_close_to_tell": 2}, "mean_difference": 0.0102, "mean_absolute_difference_as_percent_of_the_mean_size": 3.2, "mean_absolute_difference_in_changes_between_members_as_percent_of_their_mean_size": 4.6}, "LAK against r²SCAN": {"on_each_member's_sign": {"agree": 5, "disagree": 0}, "on_each_pair's_order": {"agree": 7, "disagree": 0, "too_close_to_tell": 3}, "mean_difference": -0.013, "mean_absolute_difference_as_percent_of_the_mean_size": 4.1, "mean_absolute_difference_in_changes_between_members_as_percent_of_their_mean_size": 6.7}}}]}